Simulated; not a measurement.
{"formula": "Nb3S5", "space_group": "P1", "property": "Seebeck coefficient against doping and temperature", "of": {"carriers": "electrons"}, "method": {"name": "Boltzmann equation at a constant relaxation time, on r²SCAN's bands with spin–orbit coupling", "program": "The DFT code and BoltzTraP2 26.3.1", "known_error": "In our tests on six undoped semimetals at 300 K, it had the wrong sign in four, and missed the measured coefficients by 9 to 177 μV/K. In later tests with the DFT code on ScAs and WSi₂, whose bands overlap by over 1 eV, it had the right signs, and missed their small coefficients by up to 7 μV/K. Our only test on a doped crystal whose bands overlap by over 0.1 eV in r²SCAN was Cu₃SbSe₄, which is really a semiconductor, and there it missed measured coefficients by up to 340 μV/K."}, "notes": ["BoltzTraP2 interpolated the bands from 514 k-points that symmetry leaves distinct, and misses further points near the edges by about 1 meV.", "Each mass is that of one parabolic band with as many electrons and the same conductivity or Seebeck coefficient. Those are of the electrons alone, and count the undoped crystal's own among them.", "The values without an axis are for grains of all orientations side by side. In so low a symmetry the axes are the conductivity's principal ones, which are found anew at each doping and temperature.", "While one sign of carrier conducts, the coefficient depends on how the relaxation time changes with energy, and not on its length. The second set of values has scattering in proportion to the density of states, which in doped crystals missed measurements by more, nearly always falling short, and sometimes had the wrong sign. Among undoped semimetals it had the measured sign in CoSi, NbP, NbAs, TaAs and ScAs, but on r²SCAN's bands not in Fe₂VAl.", "Doping only moves the Fermi level in the static crystal's bands, which is crude at 10²¹ per cm³. Phonon drag and polarons are left out, and whether the crystal can be so doped or so heated isn't calculated."], "caution": "Some of these results are doubtful; see the notes after them.", "structure": {"cell": {"a": 5.837, "b": 7.149, "c": 7.919, "alpha": 108, "beta": 97.22, "gamma": 105.69}, "sites": [["Nb", "1a", 0, 0, 0], ["Nb", "1a", 0.0749, 0.3158, 0.7797], ["Nb", "1a", 0.198, 0.3944, 0.4002], ["Nb", "1a", 0.4052, 0.7924, 0.7971], ["Nb", "1a", 0.5998, 0.1948, 0.1931], ["Nb", "1a", 0.8027, 0.5901, 0.5963], ["S", "1a", 0.0358, 0.6514, 0.9101], ["S", "1a", 0.1035, 0.9506, 0.6919], ["S", "1a", 0.2344, 0.0426, 0.2971], ["S", "1a", 0.3026, 0.3556, 0.0934], ["S", "1a", 0.4515, 0.4376, 0.7014], ["S", "1a", 0.5008, 0.7468, 0.4949], ["S", "1a", 0.6345, 0.8435, 0.0995], ["S", "1a", 0.7029, 0.1535, 0.8904], ["S", "1a", 0.8197, 0.224, 0.4875], ["S", "1a", 0.9032, 0.5509, 0.2964]], "relaxed_in": "r²SCAN", "starting_structure": "a calculated one from the Materials Project"}, "values": {"net_doping_per_cm3": [1e+18, 1e+19, 1e+20, 1e+21], "seebeck_coefficient_microvolt_per_K": {"300 K": [4, -4, -63, -35], "600 K": [23, 20, -12, -56], "900 K": [50, 48, 35, -37]}, "seebeck_coefficient_with_scattering_by_density_of_states_microvolt_per_K": {"300 K": [36, 36, 23, 7], "600 K": [49, 49, 47, 30], "900 K": [55, 56, 57, 58]}, "seebeck_coefficient_by_axis_microvolt_per_K": {"best conducting": {"300 K": [17, 9, -80, -43], "600 K": [31, 27, -11, -66], "900 K": [67, 65, 49, -40]}, "second": {"300 K": [-44, -52, -72, -21], "600 K": [1, -3, -32, -43], "900 K": [34, 32, 19, -34]}, "third": {"300 K": [43, 39, -12, -39], "600 K": [41, 39, 18, -55], "900 K": [36, 35, 28, -34]}}, "conductivity_over_relaxation_time_1e18_per_ohm_m_s": {"300 K": [4.7, 4.7, 5.5, 19], "600 K": [8.2, 8.2, 8.2, 15], "900 K": [12, 12, 12, 13]}, "conductivity_over_relaxation_time_by_axis_1e18_per_ohm_m_s": {"best conducting": {"300 K": [5.9, 5.9, 6.9, 28], "600 K": [11, 11, 11, 22], "900 K": [17, 17, 16, 19]}, "second": {"300 K": [4.6, 4.8, 6.3, 19], "600 K": [8.2, 8.2, 8.6, 16], "900 K": [12, 12, 11, 14]}, "third": {"300 K": [3.7, 3.6, 3.3, 9.6], "600 K": [5.7, 5.6, 5.3, 7.9], "900 K": [7.3, 7.3, 7.0, 7.5]}}, "undoped_seebeck_coefficient_microvolt_per_K": {"300 K": 5, "600 K": 23, "900 K": 50}, "undoped_seebeck_coefficient_with_scattering_by_density_of_states_microvolt_per_K": {"300 K": 36, "600 K": 49, "900 K": 55}, "undoped_seebeck_coefficient_by_axis_microvolt_per_K": {"best conducting": {"300 K": 18, "600 K": 31, "900 K": 67}, "second": {"300 K": -43, "600 K": 1, "900 K": 34}, "third": {"300 K": 44, "600 K": 41, "900 K": 36}}, "undoped_conductivity_over_relaxation_time_1e18_per_ohm_m_s": {"300 K": 4.7, "600 K": 8.2, "900 K": 12}, "undoped_conductivity_over_relaxation_time_by_axis_1e18_per_ohm_m_s": {"best conducting": {"300 K": 5.9, "600 K": 11, "900 K": 17}, "second": {"300 K": 4.6, "600 K": 8.2, "900 K": 12}, "third": {"300 K": 3.7, "600 K": 5.7, "900 K": 7.3}}, "undoped_carriers_of_each_sign_per_cm3": {"300 K": 4.8e+19, "600 K": 1.3e+20, "900 K": 2.6e+20}, "fermi_level_above_the_conduction_band_bottom_eV": {"300 K": [0.03, 0.04, 0.07, 0.2], "600 K": [0.02, 0.02, 0.04, 0.17], "900 K": [0.0, 0.0, 0.02, 0.13]}, "conductivity_mass_in_electron_masses": {"300 K": [0.74, 0.74, 0.81, 1.5], "600 K": [1.2, 1.2, 1.2, 1.9], "900 K": [1.9, 1.9, 2.0, 2.7]}, "seebeck_mass_in_electron_masses": {"300 K": [1.3, 1.3, 1.4, 1.2], "600 K": [1.4, 1.4, 1.4, 1.2], "900 K": [1.4, 1.4, 1.4, 1.2]}, "highest_power_factor_over_relaxation_time_1e10_W_per_m_K2_s": {"300 K": 6.2, "600 K": 5.8, "900 K": 1.8}, "doping_at_that_power_factor_per_cm3": {"300 K": 3e+20, "600 K": 7e+20, "900 K": 1e+21}, "seebeck_coefficient_at_that_power_factor_microvolt_per_K": {"300 K": -78, "600 K": -67, "900 K": -37}, "overlap_of_these_bands_eV": 0.11}, "ground_state": {"method": "r²SCAN", "program": "dft", "energy_above_hull_meV_per_atom": 0, "magnetic_order": "none"}, "notes_on_the_results": {"notes": ["The undoped crystal's own electrons and holes change the coefficient by 10 μV/K or more up to 10²⁰ per cm³ at 300 K, up to 10²¹ at 600 K and up to 10²¹ at 900 K, and the second set's often at heavier doping and lower temperature too. Those values, of which some even have their sign reversed, hang on the overlap, and on giving electrons and holes the same relaxation time. r²SCAN can close a real gap. HSE06 gives these bands no gap.", "The bands have an overlap of 0.11 eV, against an overlap of 0.07 eV without spin–orbit coupling. A narrow gap or an overlap can change much with the method, and these results with it.", "Within 0.3 eV of their bottom, the conduction bands have minima at a point near k = (0, 0.32, −0.6) (2 valleys, with one spin) and at a point near k = (0.01, −0.3, 0.58) (2 valleys, with one spin, 0.03 eV higher). Here k is in the reciprocal axes of the conventional cell. Valleys with a barrier of under 15 meV between them count as one. Where the coupling parts the spins, a valley that is named for a point may lie beside it.", "If the real crystal has a gap, even HSE06 may leave it too narrow or closed, since the structure was relaxed without one, which can move the bonds that set it.", "The undoped values hang on the overlap, and the coefficient above all on the assumption that electrons and holes have the same relaxation time.", "The highest power factor is sought among the dopings of 10¹⁷ to 10²¹ per cm³ that give the coefficient the carriers' own sign, and leave the Fermi level within 0.5 eV of the overlap. At 900 K it is still rising at one of those limits. At 300, 600 and 900 K its coefficient is under 100 μV/K in size, so the carriers' own conduction of heat would leave a poor thermoelectric.", "The remaining notes are on the crystal's structure and ground state.", "The ground state's bands, in r²SCAN, touch or overlap only slightly, and that functional can close a real gap."]}, "run_times": {"this_property": ["r²SCAN+SOC single point with band energies, 4 runs (16 atoms, 210 k-points): from 2.5 min (bands at 134 k-points) to 3.6 min (bands at 82 k-points) on 16 vCPUs (AMD EPYC), summing to 12 min.", "BoltzTraP2, band interpolation and Boltzmann transport (16 atoms, 20 bands, 514 irreducible k-points): 8 s on 4 vCPUs (AMD EPYC).", "BoltzTraP2, band interpolation and search for valleys (16 atoms, 20 bands, 514 irreducible k-points): 4 s on 4 vCPUs (AMD EPYC).", "Together these used 3.2 vCPU-hours."]}}